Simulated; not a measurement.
{"formula": "TiAs2O7", "space_group": "C2/c", "property": "point defect", "of": {"defect": "interstitial H"}, "method": {"name": "HSE06 supercell at one k-point, with the atoms held where r²SCAN left them after a search in PBEsol, and corrected for its size", "program": "VASP 6.6.1, with our DFT code for the band gap and the permittivities, and pydefect 0.10.1 for the correction", "known_error": "This sort of defect wasn't checked systematically, but donors' levels deeper than 0.1 eV were 0.3 eV from measured ones on average, and anion vacancies' 0.5 eV."}, "notes": ["Charges from +1 to −1 were calculated, in a supercell of 80 atoms whose images lie 10.3 Å apart. There, at one mean-value k-point, away from Γ, VASP relaxed eleven defect structures with PBEsol, and then, with r²SCAN, the best at each charge that the defect held. A relaxation stops, often at its first step in the second functional, once it is predicted to gain under 4 meV more in the first or 8 meV in the second, and that gain is counted. One that runs out of steps may have up to 50 meV left. The size correction (after Kumagai and Oba) uses a static permittivity of 14 to 21 by axis.", "Only its likeliest places were calculated, so a lower one may have been missed. Only the nearest neighbours are listed, so longer bonds may be left out.", "In such a compound of Ti, HSE06's gap may be too wide as well as too narrow, and the levels' depths err with it.", "The remaining notes are on the crystal's structure and ground state.", "In a wide-gap oxide of Ti, V, Nb, Ta, Mo or W, the gap in r²SCAN is typically 0 to 15% below the measured edge of absorption, by our tests."], "caution": "Some of these results are doubtful; see the notes after them.", "structure": {"cell": {"a": 6.903, "b": 7.973, "c": 9.459, "beta": 103.96}, "sites": [["Ti", "4a", 0, 0, 0], ["As", "8f", 0.1945, 0.3664, 0.1988], ["O", "4e", 0, 0.4716, 0.25], ["O", "8f", 0.1059, 0.1817, 0.13], ["O", "8f", 0.1296, 0.1607, 0.6466], ["O", "8f", 0.2408, 0.0086, 0.9228]], "relaxed_in": "r²SCAN", "starting_structure": "a measured one from the Crystallography Open Database"}, "values": {"host_band_gap_eV": 4.58, "stable_charges": [1, 0], "transition_levels": [{"charges": "+1/0", "above_valence_band_eV": 3.91, "below_conduction_band_eV": 0.67}]}, "ground_state": {"method": "r²SCAN", "program": "our DFT code", "energy_above_hull_meV_per_atom": 0, "magnetic_order": "none"}, "notes_on_the_results": {"notes": ["VASP then ran HSE06 on three of the defect's structures and on the perfect cell, with the atoms held. Those are the states that were stable in r²SCAN or might become so, and the hybrid hasn't tested any other charge. The valence-band top is the perfect cell's highest level, moved by r²SCAN's step from its k-point to the true top, and the gap of 4.6 eV is HSE06's by our DFT code.", "As the Fermi level rises through the gap, the defect's charge goes from +1 to 0. (+1/0) lies 3.91 eV above the valence-band top and 0.67 eV below the conduction-band bottom. No negative state was found to be stable in the gap (though the crossing (0/−1) lies only 0.06 eV inside the conduction band).", "Counting from the valence-band top, the study from r²SCAN's energies, in the same gap, has (+1/0) at 3.80 eV; (0/−1) unsettled at 4.53 eV. That study's energy at a charge of 0 isn't plain r²SCAN's, whose self-interaction tends to spread a carrier. The trapped electron's energy is taken from its orbital, as calculated in the same structure without that carrier.", "At a charge of +1, it has 1 O at 1.08 Å. At a charge of 0, with one unpaired electron and 89% of the atoms' spin on one Ti, it has 1 O at 1.06 Å.", "At a charge of −1, HSE06 leaves a force of 0.7 eV/Å, net of any in the perfect cell, on an atom of a localised state that misses being stable by 0.06 eV, so that state might gain up to some tenths of an eV by relaxing. With self-interaction taken out, the study in r²SCAN traps an electron 0.78 eV from the conduction-band bottom, at a charge of 0. Methods can differ by half an eV or more on such a carrier, even on one structure.", "Another form of this crystal is 5 meV per atom lower, so this one may be unstable to a distortion that this supercell can't hold."]}, "run_times": {"this_property": ["Our DFT code, r²SCAN single point (20 atoms, 45 k-points): 10 s on 4 vCPUs (AMD EPYC).", "Our DFT code, HSE06 single point with band energies (20 atoms, 30 k-points, bands at 3 k-points): 74 s on 16 vCPUs (AMD EPYC).", "Our DFT code, r²SCAN single point with band energies (20 atoms, 75 k-points, bands at 4 k-points): 29 s on 4 vCPUs (AMD EPYC).", "Our DFT code, r²SCAN DFPT Γ-point phonons, permittivity and Born charges with their ground state (20 atoms, 45 k-points, further k-points of its own for the field's response): 58 s on 16 vCPUs (AMD EPYC).", "pydefect, finite-size charge corrections, 20 runs: 2 to 5 s each on 4 vCPUs (AMD EPYC), summing to 58 s.", "Its runs, timed or not, include those on the perfect crystal, and the semilocal search for the defect's structures."]}}